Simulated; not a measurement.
{"formula": "TiMn6Sn6", "space_group": "P6/mmm", "property": "relaxed structure and formation energy", "method": {"name": "r²SCAN", "program": "dft", "known_error": "On magnetic metals in our tests, it missed measured formation enthalpies by 0.08 eV per atom and volumes by 2% on average. Its competing phases and elements may have used any of our builds. Put on one zero, their energies agreed within 0.13 meV per atom in nine of ten, but about one magnetic run in fifty ended in another state."}, "notes": ["A learned potential took the relaxation's first steps, and DFT finished it. No distortion of lower symmetry was looked for, except any that an order of spins or orbitals brings, so the crystal may be unstable against one.", "The values with spin–orbit coupling rest on a further run, with no atom moved and the spins started along c. All the others leave it out.", "The hull is built from a list of measured and predicted phases of these elements, in the same method. Most of those were relaxed by a learned potential and then loosely by DFT, which in a few left the potential's cell as it was.", "In our tests the cohesive energies of 22 transition metals missed by 0.4 eV per atom on average, and a compound carries its elements' errors in proportion.", "The states at the Fermi level are averaged over about 0.1 eV.", "A label such as Sn1 counts that element's sites, in the structure's order.", "Our list of phases has no other structure of this formula, so none was compared.", "r²SCAN puts grey tin, the reference for Sn, about 0.1 eV per atom too far below white tin, the metal (against the real difference in Mehl et al., arXiv:2010.07168). So a metal's formation energy can be about 0.1 eV too high for each Sn atom, as our fit to measured intermetallics also finds, with a wide scatter. That changes its energy above the hull only where elemental Sn is a competing phase.", "r²SCAN can give a metal moments that are too large, or that the real one lacks, and can choose the wrong order.", "r²SCAN's large moments on Mn made several metals' volumes over 5% too large in our tests."], "caution": "Some of these results are doubtful; see the notes after them.", "values": {"formation_energy_eV_per_atom": -0.062, "energy_above_hull_meV_per_atom": 44, "cohesive_energy_eV_per_atom": 3.42, "band_gap_eV": 0.0, "states_at_fermi_level_per_eV_per_atom": 0.85, "unenhanced_sommerfeld_coefficient_mJ_per_K2_per_mol_of_atoms": 2.01, "density_g_per_cm3": 7.52, "volume_Å3_per_atom": 18.51, "magnetic_order": "antiferromagnetic", "kind_of_order_is_decided_in_this_method": false, "net_moment_μB_per_formula_unit": 0.0, "formation_energy_with_spin_orbit_eV_per_atom": -0.061, "band_gap_with_spin_orbit_eV": 0.0, "states_at_fermi_level_with_spin_orbit_per_eV_per_atom": 0.85, "dimensions_of_bonding": 3, "is_polar": false, "nearest_neighbours_Å": {"Mn–Sn": 2.75, "Ti–Sn": 2.92}, "neighbours": {"Ti": "8 Sn (2 at 2.92 and 6 at 3.19 Å)", "Mn": "6 Sn (2 at 2.75, 2 at 2.81 and 2 at 2.84 Å) and 4 Mn at 2.76 Å", "Sn1": "6 Mn at 2.75 Å, 3 Ti at 3.19 Å and 3 Sn at 3.19 Å", "Sn2": "6 Mn at 2.81 Å and 9 Sn (3 at 3.19 and 6 at 3.59 Å)", "Sn3": "6 Mn at 2.84 Å, 1 Ti at 2.92 Å and 7 Sn (1 at 3.28 and 6 at 3.59 Å)"}, "shortest_distances_of_other_pairs_Å": {"Ti–Mn": 3.55}, "lowest_mixture_of_other_formulas": [{"formula": "Mn3Sn2", "space_group": "Pnma", "share_of_atoms": 0.769, "formation_energy_eV_per_atom": -0.062, "structure_is_from": "the Materials Project"}, {"formula": "Ti2Sn3", "space_group": "Cmce", "share_of_atoms": 0.192, "formation_energy_eV_per_atom": -0.303, "structure_is_from": "the Materials Project"}, {"formula": "Sn", "share_of_atoms": 0.038}], "energy_above_that_mixture_meV_per_atom": 44}, "structure": {"cell": {"a": 5.522, "c": 9.112}, "sites": [["Ti", "1a", 0, 0, 0], ["Mn", "6i", 0.5, 0, 0.2456], ["Sn", "2c", "1/3", "2/3", 0], ["Sn", "2d", "1/3", "2/3", 0.5], ["Sn", "2e", 0, 0, 0.3201]], "relaxed_in": "r²SCAN", "before_relaxation": {"source": "a guess, made by putting other elements into another crystal's structure, and relaxing or resizing it with learned potentials", "space_group": "P6/mmm", "cell": {"a": 5.512, "c": 9.169}, "sites": [["Ti", "1a", 0, 0, 0], ["Mn", "6i", 0.5, 0, 0.2463], ["Sn", "2c", "1/3", "2/3", 0], ["Sn", "2d", "1/3", "2/3", 0.5], ["Sn", "2e", 0, 0, 0.3214]]}}, "notes_on_the_results": {"notes": ["The formation energy is relative to ω-Ti (lower in r²SCAN than its usual form), antiferromagnetic δ-Mn (lower in r²SCAN than its usual form) and grey Sn.", "The relaxed crystal is itself among the listed phases, one built by analogy with a form of HfMn₆Sn₆.", "The magnetic order is undecided, since the lowest states are too close to rank with confidence."]}, "run_times": {"relaxation_and_ground_state": ["The learned potential PET-OMat, first guess at the structure, which DFT may not use (13 atoms): 11 s on 4 vCPUs (AMD EPYC).", "r²SCAN single point (13 atoms, 75 k-points, spin-polarised): 2.2 min on 4 vCPUs (AMD EPYC).", "r²SCAN relaxation, 3 runs (spin-polarised): from 20 s (13 atoms, 245 k-points, 9 steps) to 37 s (13 atoms, 196 k-points, 6 steps) on 16 vCPUs, summing to 83 s.", "r²SCAN single point, 17 runs (spin-polarised): from 13 s (26 atoms, 98 k-points, light settings) to 70 s (13 atoms, 196 k-points, light settings) on 16 vCPUs, summing to 6.9 min.", "r²SCAN single point, 4 runs (13 atoms, spin-polarised, light settings): from 12 s to 36 s (both of those: 196 k-points) on 4 vCPUs, summing to 87 s.", "r²SCAN single point with band energies (26 atoms, 243 k-points, bands at 57 k-points, spin-polarised): 63 s on 16 vCPUs (AMD EPYC).", "r²SCAN single point with density of states (26 atoms, 54 k-points, 432-point k-mesh for the density of states, spin-polarised): 28 s on 16 vCPUs (AMD EPYC).", "r²SCAN+SOC single point with density of states (26 atoms, 54 k-points, 432-point k-mesh for the density of states): 86 s on 16 vCPUs (AMD EPYC).", "Together these used 3.3 vCPU-hours."]}}